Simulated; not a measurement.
{"formula": "Ni8PdPt6", "space_group": "C2/m", "property": "magnetocrystalline anisotropy and orbital moments", "method": {"name": "r²SCAN with spin–orbit coupling, in the projected form, by second variation, summed by tetrahedra, without the spins' canting", "program": "dft", "known_error": "On 20 ferromagnetic metals in our tests, given their measured structures and orders, it had the measured easy direction for 16 and the anisotropy constant within a factor of two for 10, but another order can reverse its sign. r²SCAN has no unique form for spins that can tilt. On 60 random magnets with small cells, in the DFT code but with smearing, older PAW data and coarser k-meshes, the spin–orbit part in its multicollinear form, which we trust less, differed from the projected form's by a median of 21%, and had the other sign for 6."}, "notes": ["The anisotropy field is 2K/M, the magnetic hardness is √(K/μ₀M²), and the bound on the energy product is for a coercivity as large as that field.", "With so heavy an element, second variation can be a third off a self-consistent result.", "The anisotropy is for 0 K, and includes the dipolar energy. We haven't tested the orbital moments against measurements.", "An element's sites are numbered as they come in the structure.", "The remaining notes are on the crystal's structure and ground state.", "r²SCAN can give a metal moments that are too large, or that the real one lacks, and can choose the wrong order."], "values": {"anisotropy_constant_MJ_per_m3": 4.22, "anisotropy_energy_meV_per_magnetic_atom": 0.64, "easy_axis": "[3 0 −1]", "hard_axis": "b", "direction_is_clear_of_the_k_point_error": true, "anisotropy_field_T": 19, "magnetic_hardness_parameter": 4.04, "bound_on_the_energy_product_kJ_per_m3": 65, "spin_magnetisation_T": 0.57, "orbital_moments_μB": {"spins along [3 0 −1]": {"Ni1": 0.042, "Ni2": 0.018, "Ni3": 0.018, "Pd": 0.015, "Pt1": 0.107, "Pt2": 0.099}, "spins along [0.58 0 1]": {"Ni1": -0.007, "Ni2": 0.019, "Ni3": 0.028, "Pd": -0.007, "Pt1": 0.114, "Pt2": 0.113}}}, "structure": {"cell": {"a": 8.267, "b": 11.23, "c": 5.894, "beta": 134.6}, "sites": [["Ni", "4g", 0, 0.3325, 0], ["Ni", "4i", 0.4004, 0, 0.5965], ["Ni", "8j", 0.1035, 0.1671, 0.4048], ["Pd", "2a", 0, 0, 0], ["Pt", "4i", 0.2122, 0, 0.796], ["Pt", "8j", 0.1986, 0.3302, 0.7947]], "relaxed_in": "r²SCAN", "starting_structure": "a calculated one from the Alexandria database"}, "ground_state": {"method": "r²SCAN", "program": "dft", "energy_above_hull_meV_per_atom": 33, "magnetic_order": "ferromagnetic"}, "notes_on_the_results": {"notes": ["Spin–orbit coupling is added to the collinear state by second variation. In r²SCAN the spin moments within atomic spheres are Ni1 0.97, Ni2 0.91, Ni3 0.97, Pd 0.25, Pt1 0.38, Pt2 0.40 μB. The magnetic atoms are taken to be those of Ni1, Ni2 and Ni3.", "The easiest direction is [3 0 −1]. Spins along [0.58 0 1] cost 0.64 meV per magnetic atom more, and along b, the hardest, 1.04. The barrier between the first two is K = 4.22 MJ/m³, to within about 0.27 from the k-points and how they are summed.", "In meV per magnetic atom, the energy along [0.58 0 1] less that along [3 0 −1] is made of +0.58 from spin–orbit coupling in second variation with smearing, +0.06 from removing the smearing and +0.00 from the dipolar fields between the atoms (without a sample's shape). Half the change in each element's spin–orbit energy is Ni −0.02, Pd −0.04, Pt +0.59. That splits what two elements cause together equally between them, and would add up to the first part if second order were exact.", "Orbital moments are means over a site's atoms, projected on orthogonalised (Löwdin) atomic orbitals, in second variation, and positive where parallel to the atom's spin.", "The dipolar part is summed over the spin density of the run without spin–orbit coupling. It leaves out each atom's field on itself, taking an atom to be all the points that lie nearest to it.", "In its projected form, r²SCAN sees the spin density only along the direction that is being tested, so a tilt of the spins away from that direction has no exchange field. Symmetry lets the spins cant when they lie along some of these directions. The projected form leaves out the energy of that canting, which can exceed the whole anisotropy, and reverse its sign.", "The finest k-mesh has 1,792 points. The directions' energies are summed on it by tetrahedra, which have no smearing but converge more slowly with the k-mesh. The density, the spin and orbital moments and the elements' shares have a Gaussian smearing of 0.1 eV. The PAW data and the cutoff, of 627 eV, are the defaults of the DFT code."]}, "run_times": {"this_property": ["r²SCAN single point (15 atoms, 224 k-points, spin-polarised): 86 s on 8 vCPUs (Intel Xeon).", "NumPy and SciPy, dipolar sum over the spin density: 7 s on 8 vCPUs (Intel Xeon).", "r²SCAN single point with force-theorem magnetic anisotropy, continued from the converged state, 2 runs (15 atoms, 224 k-points, spin-polarised): 2.8 min and 12 min (1,792-point k-mesh for the non-self-consistent bands) on 8 vCPUs (Intel Xeon).", "Together these used 2.2 vCPU-hours."]}}